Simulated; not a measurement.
{"material": "amorphous B₄₆Si₂₆P₁₈Al₁₀ oxide", "family": "silicate glasses and oxynitrides", "design": {"base": "B", "second": "P", "second_percent": 18, "third": "Al", "third_percent": 10, "fourth": "Si", "fourth_percent": 26, "nitrogen": 0}, "nominal_atomic_percent": {"Al": 3.56, "B": 16.37, "O": 64.41, "P": 6.41, "Si": 9.25}, "method": "One cell of this glass, which learned potentials quenched from the melt and DFT then relaxed. One cell's values scatter about the glass's. Springs kept the hot anions from pairing. So fast a quench leaves more disorder than a real glass has, and the composition may really crystallise or unmix. VASP then calculated the cells in r²SCAN+rVV10 at one k-point, without spin. A cell counts as relaxed if no force is over 0.15 eV/Å. A learned potential proposes how the ions follow a strain or a field, and directions in which it slides are pinned. That can leave one cell's modulus a fifth too high. The moduli are Voigt's averages, an upper bound. Neighbours are counted within 1.32 times the cation's usual distance to its three nearest anions, and their means are over the cations. The mean bond length averages each kind of bond's median. The formation energy is from the elements' crystals and molecules, whose runs had their own cutoff and k-meshes, with no correction. The electrons' responses are plain r²SCAN's. The spectrum is of independent electrons on a finer mesh, with the empty bands raised by HSE06's shift. Tauc's line is fitted where α is 30,000 to 200,000 per cm, and no gap is given where it ends well below the cells' lowest transitions. The index is at 633 nm, from ε∞ in a finite field, with that spectrum's dispersion.", "check_against_measurements": {"summary": "Against measurements on dense films and bulk glasses of oxides and oxynitrides, this method's mean error, and its root-mean-square error in a change, were: density 1% low and 5% (45 cases); Young's modulus 18% low and 21% (29 cases); index 1% high and 3% (34 cases); dielectric constant κ 3% low and 37% (76 cases); Tauc gap 13% low and 23% (31 cases, and 1 with no value). Over amorphous materials of all sorts, they were 1% high and 2% for 50 bond lengths, and 1% high and 13% for 53 coordination numbers. No formation energy or thermal conductivity was compared.", "properties": {"density": {"bar": "met", "least_change_taken_as_resolved": "12%"}, "Young's modulus": {"bar": "missed, with an error in a change of 21% (23% among films), against a bar of 11% and 64% for predicting no change", "least_change_taken_as_resolved": "26%"}, "refractive index": {"bar": "missed, with an error in a change of 4.1% among films, against a bar of 3.5% and 19% for predicting no change", "least_change_taken_as_resolved": "7%"}, "dielectric constant κ": {"bar": "missed, with an error in a change of 37% (45% among films), against a bar of 15% and 90% for predicting no change", "least_change_taken_as_resolved": "57%"}, "Tauc gap": {"bar": "missed, with an error in a change of 23%, against a bar of 9% and 39% for predicting no change", "least_change_taken_as_resolved": "26%"}, "mean bond length": {"bar": "missed, with an error in a change of 2.7% among films, against a bar of 2% and 22% for predicting no change", "least_change_taken_as_resolved": "4%"}, "mean coordination number": {"bar": "missed, with an error in a change of 13% (15% among films), against a bar of 10% and 69% for predicting no change", "least_change_taken_as_resolved": "17%"}}}, "atoms_in_the_cell": {"Al": 3, "B": 17, "O": 65, "P": 6, "Si": 10}, "density_g_per_cm3": 2.187, "youngs_modulus_gpa": 65.825, "mean_coordination": 3.639, "mean_bond_length_angstrom": 1.518, "formation_energy_ev_per_atom": -2.682, "static_dielectric_constant": 4.121, "refractive_index": 1.485, "tauc_gap_ev": 7.912, "bulk_modulus_gpa": 40.339, "shear_modulus_gpa": 26.801, "electronic_dielectric_constant": 2.181, "hse06_gap_between_levels_at_gamma_ev": 6.38, "failures": [], "structure_from_the_learned_potential": {"cubic_cell_side_angstrom": 10.983, "positions_angstrom": {"Al": [[6.143, 5.061, 9.022], [1.298, 7.463, 0.154], [3.844, 2.775, 5.818]], "B": [[3.67, 8.884, 0.053], [2.213, 0.766, 5.048], [9.812, 8.207, 0.125], [2.534, 8.871, 7.037], [10.41, 3.503, 0.644], [2.459, 9.281, 4.569], [7.933, 5.786, 4.404], [9.894, 7.258, 4.975], [10.513, 3.983, 3.184], [9.586, 0.014, 4.525], [1.095, 5.029, 7.099], [5.518, 9.81, 6.771], [0.439, 1.788, 6.396], [5.022, 9.52, 4.283], [2.134, 6.757, 8.373], [0.996, 1.336, 1.152], [8.439, 4.938, 1.938]], "O": [[0.81, 1.305, 7.602], [1.121, 1.702, 5.254], [3.134, 3.948, 4.77], [6.915, 5.125, 4.995], [3.678, 1.672, 9.575], [7.51, 3.875, 1.572], [0.04, 9.811, 7.905], [9.772, 10.181, 3.475], [10.361, 8.137, 5.913], [5.451, 3.184, 6.095], [7.889, 2.847, 5.74], [6.385, 10.581, 7.528], [8.577, 9.154, 7.702], [10.738, 7.635, 10.376], [2.169, 5.843, 7.359], [8.622, 5.898, 0.866], [5.185, 6.39, 8.316], [7.105, 4.621, 7.618], [3.741, 9.34, 3.976], [4.78, 8.794, 7.351], [1.553, 8.585, 3.505], [0.047, 4.549, 10.857], [7.055, 1.732, 0.4], [6.82, 7.571, 1.526], [2.3, 8.791, 0.255], [2.357, 1.292, 0.712], [9.631, 10.647, 5.821], [7.048, 3.786, 10.042], [9.287, 1.366, 4.246], [5.518, 10.032, 5.451], [1.767, 10.531, 4.729], [4.14, 8.14, 9.936], [0.798, 4.696, 5.829], [8.237, 5.616, 3.111], [1.616, 0.158, 9.685], [10.671, 6.893, 3.866], [2.56, 10.235, 7.391], [5.998, 9.235, 3.338], [9.674, 3.768, 4.289], [6.548, 8.611, 9.205], [10.134, 8.926, 1.259], [3.926, 10.511, 10.644], [1.781, 6.236, 9.692], [0.541, 0.198, 1.731], [6.631, 10.169, 0.978], [3.457, 1.205, 5.203], [7.917, 10.826, 9.718], [9.01, 0.284, 1.126], [0.85, 4.034, 3.321], [0.335, 4.6, 8.162], [4.652, 3.953, 9.232], [3.1, 2.935, 7.483], [1.063, 6.775, 1.792], [6.647, 6.258, 10.378], [2.073, 6.194, 3.993], [2.244, 8.055, 8.157], [9.224, 2.969, 10.968], [9.877, 4.171, 1.976], [10.178, 2.432, 6.396], [8.685, 6.685, 5.155], [2.22, 3.611, 9.73], [4.439, 8.709, 1.235], [2.431, 8.461, 5.78], [8.471, 8.044, 10.747], [0.331, 2.474, 1.018]], "P": [[9.249, 2.596, 5.189], [1.126, 7.177, 3.258], [7.7, 3.138, 0.213], [7.577, 6.913, 0.35], [3.467, 3.119, 8.933], [2.911, 0.583, 10.439]], "Si": [[5.899, 8.95, 1.759], [1.784, 4.667, 4.517], [1.266, 10.828, 8.108], [1.015, 4.709, 9.631], [9.888, 9.387, 6.833], [5.15, 7.92, 8.728], [10.116, 10.4, 1.894], [6.754, 4.048, 6.201], [7.37, 9.818, 8.564], [7.636, 0.201, 0.287]]}}, "structure_relaxed_by_dft": {"cubic_cell_side_angstrom": 11.039, "positions_angstrom": {"Al": [[6.212, 4.77, 9.301], [1.429, 7.28, 0.225], [3.862, 2.801, 5.888]], "B": [[3.586, 9.116, 11.005], [2.18, 0.87, 4.974], [9.88, 8.044, 0.206], [2.633, 8.972, 6.782], [10.43, 3.35, 0.895], [2.511, 9.537, 4.309], [8.038, 5.902, 4.435], [10.026, 7.372, 5.035], [10.487, 4.094, 3.352], [9.648, 0.049, 4.599], [1.255, 5.255, 7.418], [5.682, 9.974, 6.49], [0.464, 1.813, 6.465], [5.061, 9.671, 4.023], [3.173, 6.768, 7.911], [0.797, 1.27, 1.306], [8.457, 4.917, 2.007]], "O": [[0.889, 1.306, 7.641], [1.08, 1.762, 5.285], [2.963, 4.043, 5.101], [7.069, 5.232, 5.103], [3.814, 1.674, 9.956], [7.522, 3.772, 1.736], [0.119, 9.877, 8.026], [9.789, 10.339, 3.488], [10.523, 8.184, 6.015], [5.49, 3.24, 5.812], [7.972, 2.969, 6.042], [6.607, 10.634, 7.291], [8.732, 9.197, 7.754], [10.854, 7.466, 10.599], [2.598, 5.561, 7.636], [8.521, 5.729, 0.787], [4.469, 6.847, 8.411], [6.751, 4.693, 7.686], [3.776, 9.727, 3.676], [4.869, 9.031, 7.082], [1.62, 8.718, 3.346], [0.144, 4.1, 0.005], [7.062, 1.588, 0.544], [6.788, 7.444, 1.357], [2.281, 8.715, 0.03], [2.001, 1.583, 0.638], [9.837, 10.689, 5.875], [7.124, 3.618, 10.254], [9.205, 1.394, 4.456], [5.65, 10.185, 5.166], [1.738, 10.738, 4.497], [4.133, 9.226, 9.663], [0.779, 5.13, 6.133], [8.245, 5.711, 3.116], [1.812, 0.149, 9.695], [10.785, 7.072, 3.909], [2.554, 10.281, 7.28], [5.968, 9.114, 3.132], [9.61, 3.792, 4.412], [6.552, 8.588, 8.969], [10.033, 8.768, 1.383], [3.622, 10.724, 0.4], [2.046, 5.873, 10.465], [0.502, 11.009, 1.565], [6.581, 10.046, 0.789], [3.424, 1.285, 5.191], [7.819, 10.865, 9.667], [9.01, 0.049, 1.017], [0.735, 4.276, 3.607], [0.466, 4.947, 8.485], [4.61, 4.014, 9.489], [3.528, 2.636, 7.659], [1.131, 6.763, 1.905], [6.665, 6.231, 10.212], [2.102, 6.364, 4.162], [2.481, 7.923, 7.684], [9.234, 2.814, 0.211], [9.883, 4.271, 2.103], [10.267, 2.483, 6.509], [8.793, 6.822, 5.153], [2.174, 3.401, 9.602], [4.465, 8.476, 0.904], [2.62, 8.712, 5.483], [8.543, 7.897, 10.722], [0.002, 2.292, 1.651]], "P": [[9.263, 2.642, 5.365], [1.189, 7.287, 3.306], [7.734, 2.981, 0.419], [7.591, 6.805, 0.218], [3.556, 3.021, 9.103], [2.823, 0.695, 10.718]], "Si": [[5.86, 8.817, 1.555], [1.699, 4.894, 4.79], [1.37, 10.884, 8.148], [1.155, 4.668, 9.962], [10.066, 9.444, 6.917], [4.977, 8.414, 8.607], [10.11, 10.296, 1.885], [6.726, 4.113, 6.208], [7.436, 9.844, 8.456], [7.619, 0.062, 0.221]]}}, "run_times": ["melt and quench on the learned potential PET-MAD-S 1.6 (with VASP's single points, to correct its pressure), 6 runs (98 to 101 atoms): 5,558 to 10,065 s each on 4 vCPUs (AMD EPYC).", "r²SCAN+rVV10 relaxation in VASP, 6 runs (98 to 101 atoms): 299 to 1,452 s each on 16 vCPUs (AMD EPYC, Intel Xeon).", "r²SCAN response to a field in VASP, 4 runs (98 to 101 atoms): 1,039 to 1,450 s each on 16 vCPUs (AMD EPYC, Intel Xeon).", "r²SCAN response to a field in VASP (again, by damped steps, as the Born charges had missed their sum rule), 2 runs (98 to 99 atoms): 1,577 to 1,958 s each on 16 vCPUs (AMD EPYC).", "r²SCAN+rVV10 force constants in VASP, 4 runs (98 to 101 atoms): 504 to 958 s each on 16 vCPUs (AMD EPYC, Intel Xeon).", "r²SCAN+rVV10 elastic constants in VASP, 6 runs (98 to 101 atoms): 701 to 1,150 s each on 16 vCPUs (AMD EPYC, Intel Xeon).", "HSE06 levels in VASP, 4 runs (98 to 101 atoms): 95 to 309 s each on 16 vCPUs (AMD EPYC, Intel Xeon).", "r²SCAN optical spectrum in VASP, 4 runs (98 to 101 atoms): 323 to 621 s each on 16 vCPUs (AMD EPYC, Intel Xeon)."]}